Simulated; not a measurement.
{"formula": "Ba8As3PCl4", "space_group": "R-3m", "property": "electric field gradients and quadrupole couplings", "method": {"name": "r²SCAN+rVV10", "program": "dft", "known_error": "In our tests on 74 crystals, 83 quadrupole couplings of various elements lay typically 10% from the measured ones, and within 25% four times in five, though small ones can be far off."}, "notes": ["The gradients are for atoms at rest. Vzz is the tensor's principal value of largest size. A coupling is the size of eQVzz/h, for the isotope's tabulated quadrupole moment Q (Stone, IAEA, INDC(NDS)-0833, 2021). A site's number counts its element's sites in the structure's order.", "The remaining notes are on the crystal's structure and ground state.", "The gap in r²SCAN+rVV10 is typically 20 to 30% too narrow, by our tests."], "values": {"sites": {"Ba1": {"Vzz_1e21_V_per_m2": 5.47, "asymmetry": 0.0, "isotope": "137Ba", "quadrupole_coupling_size_MHz": 31.2, "highest_NQR_line_MHz": 15.6}, "Ba2": {"Vzz_1e21_V_per_m2": 5.45, "asymmetry": 0.06, "isotope": "137Ba", "quadrupole_coupling_size_MHz": 31.1, "highest_NQR_line_MHz": 15.6}, "As": {"Vzz_1e21_V_per_m2": 3.52, "asymmetry": 0.08, "isotope": "75As", "quadrupole_coupling_size_MHz": 26.5, "highest_NQR_line_MHz": 13.2}, "P": {"Vzz_1e21_V_per_m2": 1.43, "asymmetry": 0.0}, "Cl1": {"Vzz_1e21_V_per_m2": -1.8, "asymmetry": 0.0, "Vzz_axis": "along c", "isotope": "35Cl", "quadrupole_coupling_size_MHz": 3.55, "highest_NQR_line_MHz": 1.77}, "Cl2": {"Vzz_1e21_V_per_m2": -1.61, "asymmetry": 0.14, "Vzz_axis": "along c", "isotope": "35Cl", "quadrupole_coupling_size_MHz": 3.19, "highest_NQR_line_MHz": 1.6}}}, "structure": {"cell": {"a": 9.414, "c": 22.278}, "sites": [["Ba", "6c", 0, 0, 0.2439], ["Ba", "18h", 0.1651, 0.8349, 0.5767], ["As", "9d", 0.5, 0, 0.5], ["P", "3b", 0, 0, 0.5], ["Cl", "3a", 0, 0, 0], ["Cl", "9e", 0.5, 0, 0]], "relaxed_in": "r²SCAN+rVV10", "starting_structure": "a calculated one from the Alexandria database"}, "ground_state": {"method": "r²SCAN+rVV10", "program": "dft", "energy_above_hull_meV_per_atom": 1, "magnetic_order": "none"}, "notes_on_the_results": {"notes": ["By Löwdin's projections, Cl1's p orbital along the axis of Vzz holds 1.84 electrons, and the two across it 1.83 each on average; Cl2's p orbital along the axis of Vzz holds 1.83 electrons, and the two across it 1.83 each on average. These counts move charge from anions to cations, so they compare only between sites with like neighbours, and to about 0.03 electron. In our tests an imbalance of under 0.2 electron followed the gradient poorly."]}, "run_times": {"this_property": ["r²SCAN+rVV10 single point with electric field gradients (16 atoms, 4×4×4 k-mesh): 47 s on 4 vCPUs (Intel Xeon).", "r²SCAN+rVV10 single point (16 atoms, 4×4×4 k-mesh): 61 s on 4 vCPUs (Intel Xeon).", "Together these used 7.2 vCPU-minutes."]}}